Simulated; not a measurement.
{"formula": "MgGaAlTe2Se2", "space_group": "P1", "property": "spin–orbit splittings at the band edges", "method": {"name": "r²SCAN with spin–orbit coupling", "program": "dft", "known_error": "In our tests on 11 semiconductors with no atom heavier than tellurium, r²SCAN's split-off energies were typically 5% under the measured ones (in Carrier and Wei, arXiv:cond-mat/0403409), while its gaps are usually too narrow, and its spin splittings have had only one test against measurement (Sakano et al., arXiv:1205.3005)."}, "notes": ["The bands, and so the gap, were made self-consistent with spin–orbit coupling, with no atom moved.", "Coordinates of k are in the reciprocal axes of the conventional cell.", "The remaining notes are on the crystal's structure and ground state.", "The gap in r²SCAN+rVV10 is typically 20 to 30% too narrow, by our tests."], "structure": {"cell": {"a": 5.929, "b": 5.993, "c": 6.935, "alpha": 114.31, "beta": 114.51, "gamma": 90.22}, "sites": [["Mg", "1a", 0, 0, 0], ["Ga", "1a", 0.5007, 0.4612, 0.0058], ["Al", "1a", 0.7255, 0.2263, 0.5034], ["Te", "1a", 0.1303, 0.5826, 0.7235], ["Te", "1a", 0.8858, 0.8428, 0.2822], ["Se", "1a", 0.3891, 0.3687, 0.2694], ["Se", "1a", 0.5996, 0.1052, 0.7407]], "relaxed_in": "r²SCAN+rVV10", "starting_structure": "a calculated one from the Open Quantum Materials Database"}, "values": {"r²SCAN_gap_without_the_coupling_eV": 2.15, "r²SCAN_gap_with_the_coupling_eV": 2.09, "valence_top_at": "near k = (0.02, 0.04, 0)", "conduction_bottom_at": "zone-boundary point k = (0, 0, 0.5)", "valence_spin_splitting_meV": 14, "valence_spin_splitting_coefficient_α_eV_Å": 0.17, "conduction_spin_splitting_meV": 0, "conduction_spin_splitting_coefficient_α_eV_Å": 0.15}, "ground_state": {"method": "r²SCAN+rVV10", "program": "dft", "energy_above_hull_meV_per_atom": 45, "magnetic_order": "none"}, "notes_on_the_results": {"notes": ["Without the coupling, neither edge is a threefold level that lies clear of the other bands, so no split-off energy is given.", "Spins at the valence edge: the band's two branches lie 14 meV apart. The edge lies 0.059 Å⁻¹ from Γ, where time reversal makes them meet, and 2.3 meV higher than the band there. Near Γ they part by 2αk, with a linear coefficient α of 0.17 eV Å roughly along [3 1 0], 0.12 along [2 −3 2], and next to nothing at right angles to both. The edge's offset is partly in a direction with less splitting, and parts the levels only as 0.037 Å⁻¹ would at the largest α. The spins mix Rashba's pattern with Dresselhaus's. Their component along any one axis makes up at most 83% of their squared length, with each direction of k weighted by its splitting squared. But the spin–orbit field that splits the branches keeps less to one axis than the spins do, since they follow it more fully along some axes than along others. The field's share, which is the largest α² over the sum of α² along α's three principal axes, is 68%, and counts as the overall share. Rashba's pattern makes up 38% of the spins' squared length, with the same weights.", "Spins at the conduction edge: the band's two branches lie within 1 meV of each other. Near the zone-boundary point k = (0, 0, 0.5) they part by 2αk, with a linear coefficient α of 0.15 eV Å roughly along [3 1 3], 0.07 roughly along [3 1 −2], and next to nothing at right angles to both. The spins mix Rashba's pattern with a radial one. Their component along any one axis makes up at most 78% of their squared length, with each direction of k weighted by its splitting squared. Rashba's pattern makes up 75% of the spins' squared length, with the same weights."]}, "run_times": {"this_property": ["r²SCAN single point (7 atoms, 4×4×4 k-mesh): 14 s on 4 vCPUs (AMD EPYC).", "r²SCAN single point (7 atoms, 240 k-points): 19 s on 16 vCPUs (AMD EPYC).", "r²SCAN single point with band energies (7 atoms, 4×4×4 k-mesh, bands at 197 k-points): 20 s on 16 vCPUs (AMD EPYC).", "r²SCAN single point with band energies (7 atoms, 4×4×4 k-mesh, bands at 52 k-points): 21 s on 4 vCPUs (AMD EPYC).", "r²SCAN+SOC single point with band energies (7 atoms, 4×4×4 k-mesh, with a search for the band edges over many further k-points): 49 s on 16 vCPUs (AMD EPYC).", "Together these used 26 vCPU-minutes."]}}